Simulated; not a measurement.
{"formula": "Ba3CaOs2O9", "space_group": "P-3m1", "property": "band gap", "method": {"name": "HSE06, without phonons or spin–orbit coupling", "program": "dft", "known_error": "In our one test on a magnet of a 4d or 5d metal HSE06's gap was about 2 eV wider than the measured one, and in 44 magnetic insulators of 3d metals it missed by 0.7 eV on average."}, "notes": ["Spin–orbit coupling, which is left out, may change this gap.", "The remaining notes are on the crystal's structure and ground state.", "The magnetic orders were compared without spin–orbit coupling, which is strong on Os, and can change which is lowest.", "r²SCAN can choose the wrong magnetic order, or give one to a crystal that really has none."], "values": {"band_gap_eV": 2.42, "gap_type": "indirect", "valence_top_at": "L", "conduction_bottom_at": "M", "least_direct_gap_eV": 2.5, "least_direct_gap_at": "M", "band_gap_with_spin_orbit_eV": null}, "structure": {"cell": {"a": 5.831, "c": 7.161}, "sites": [["Ba", "1a", 0, 0, 0], ["Ba", "2d", "1/3", "2/3", 0.3359], ["Ca", "1b", 0, 0, 0.5], ["Os", "2d", "1/3", "2/3", 0.8418], ["O", "3e", 0.5, 0, 0], ["O", "6i", 0.1792, 0.8208, 0.6871]], "relaxed_in": "r²SCAN", "starting_structure": "a calculated one from the Alexandria database"}, "ground_state": {"method": "r²SCAN", "program": "dft", "energy_above_hull_meV_per_atom": 0, "band_gap_eV": 1.16, "band_gap_with_spin_orbit_eV": 1.02, "magnetic_order": "antiferromagnetic"}, "notes_on_the_results": {"notes": ["HSE06 with spin–orbit coupling isn't set up here for magnets. The change that the coupling makes in r²SCAN would leave a gap of 2.28 eV, but what it does to this partly filled shell there needn't hold in HSE06."]}, "run_times": {"this_property": ["HSE06 single point with band energies (15 atoms, 36 k-points, bands at 3 k-points, spin-polarised): 37 s on 16 vCPUs (AMD EPYC)."]}}